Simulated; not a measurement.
{"formula": "Mg2Ag3Ge", "space_group": "P6_3/mmc", "property": "relaxed structure and formation energy", "method": {"name": "r²SCAN", "program": "dft", "known_error": "On alloys and other crystals with few anions or none in our tests, it missed measured formation enthalpies by 0.05 eV per atom and volumes by 1.5% on average. Its competing phases and elements may have used any of our builds. Put on one zero, their energies agreed within 0.13 meV per atom in nine of ten, but about one magnetic run in fifty ended in another state."}, "notes": ["A learned potential took the relaxation's first steps, and DFT finished it. No distortion of lower symmetry was looked for, except any that an order of spins or orbitals brings, so the crystal may be unstable against one.", "The hull is built from a list of measured and predicted phases of these elements, in the same method. Most of those were relaxed by a learned potential and then loosely by DFT, which in a few left the potential's cell as it was.", "In our tests the cohesive energies of 22 transition metals missed by 0.4 eV per atom on average, and a compound carries its elements' errors in proportion.", "The states at the Fermi level are averaged over about 0.1 eV.", "The formation energy is relative to hcp Mg, fcc Ag and diamond Ge.", "Our list of phases has no other structure of this formula, so none was compared."], "values": {"formation_energy_eV_per_atom": -0.077, "energy_above_hull_meV_per_atom": 99, "cohesive_energy_eV_per_atom": 2.73, "band_gap_eV": 0.0, "states_at_fermi_level_per_eV_per_atom": 0.23, "unenhanced_sommerfeld_coefficient_mJ_per_K2_per_mol_of_atoms": 0.54, "density_g_per_cm3": 6.64, "volume_Å3_per_atom": 18.53, "magnetic_order": "none", "dimensions_of_bonding": 3, "is_polar": false, "nearest_neighbours_Å": {"Ag–Ge": 2.67, "Mg–Ag": 3.06}, "neighbours": {"Mg": "9 Ag (3 at 3.06 and 6 at 3.19 Å), 3 Ge at 3.21 Å and 4 Mg (1 at 3.24 and 3 at 3.33 Å)", "Ag": "2 Ge at 2.67 Å, 4 Ag (2 at 2.69 and 2 at 2.80 Å) and 6 Mg (2 at 3.06 and 4 at 3.19 Å)", "Ge": "6 Ag at 2.67 Å and 6 Mg at 3.21 Å [icosahedron]"}, "lowest_mixture_of_other_formulas": [{"formula": "Mg2Ge", "space_group": "Fm-3m", "share_of_atoms": 0.5, "formation_energy_eV_per_atom": -0.351, "structure_is_from": "the Materials Project"}, {"formula": "Ag", "share_of_atoms": 0.5}], "energy_above_that_mixture_meV_per_atom": 99}, "structure": {"cell": {"a": 5.493, "c": 8.51}, "sites": [["Mg", "4f", "1/3", "2/3", 0.0594], ["Ag", "6h", 0.8301, 0.6602, 0.25], ["Ge", "2a", 0, 0, 0]], "relaxed_in": "r²SCAN", "before_relaxation": {"source": "a guess, made by putting other elements into another crystal's structure, and relaxing or resizing it with learned potentials", "space_group": "P6_3/mmc", "cell": {"a": 5.484, "c": 8.559}, "sites": [["Mg", "4f", "1/3", "2/3", 0.0586], ["Ag", "6h", 0.8301, 0.6602, 0.25], ["Ge", "2a", 0, 0, 0]]}}, "notes_on_the_results": {"notes": ["The relaxed crystal is itself among the listed phases, one built by analogy with a form of Mg₂Cu₃Ge.", "No lower state came from starting with parallel spins.", "Its electrons could fill whole bands, but these overlap the next by at least 1.64 eV."]}, "run_times": {"relaxation_and_ground_state": ["The learned potential PET-MAD, first guess at the structure, which DFT may not use (12 atoms): 14 s on 4 vCPUs (AMD EPYC).", "r²SCAN single point, 5 runs (12 atoms): from 11 s (196 k-points, light settings) to 27 s (486 k-points) on 4 vCPUs (Intel Xeon), summing to 94 s.", "r²SCAN relaxation, 2 runs (12 atoms): 8 s (245 k-points, 5 steps) and 20 s (486 k-points, 4 steps) on 16 vCPUs (Intel Xeon).", "r²SCAN single point with band energies (12 atoms, 245 k-points, bands at 95 k-points): 10 s on 16 vCPUs (Intel Xeon).", "Together these used 17 vCPU-minutes."]}}